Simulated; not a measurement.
{"formula": "KGdW2O8", "space_group": "C2/c", "property": "relaxed structure and formation energy", "method": {"name": "r²SCAN", "program": "dft", "known_error": "On oxides and halides in our tests, it missed measured formation enthalpies by 0.07 eV per atom and volumes by 1% on average. Its competing phases and elements may have used any of our builds. Put on one zero, their energies agreed within 0.13 meV per atom in nine of ten, but about one magnetic run in fifty ended in another state."}, "notes": ["A learned potential took the relaxation's first steps, and DFT finished it. No distortion of lower symmetry was looked for, except any that an order of spins or orbitals brings, so the crystal may be unstable against one.", "The values with spin–orbit coupling rest on a further run, with no atom moved and the spins started along c. All the others leave it out.", "The hull is built from a list of measured and predicted phases of these elements, in the same method. Most of those were relaxed by a learned potential and then loosely by DFT, which in a few left the potential's cell as it was.", "In our tests the cohesive energies of 22 transition metals missed by 0.4 eV per atom on average, and a compound carries its elements' errors in proportion.", "A label such as O1 counts that element's sites, in the structure's order.", "The formation energy is relative to bcc K, ferromagnetic hcp Gd, bcc W and O₂ molecules.", "A real form can lie above another if it is made at high pressure or temperature. DFT can also misrank two forms, as r²SCAN puts rutile above anatase, and hcp Co above bcc.", "In a wide-gap oxide of Ti, V, Nb, Ta, Mo or W, the gap in r²SCAN is typically 0 to 15% below the measured edge of absorption, by our tests.", "r²SCAN can choose the wrong magnetic order, or give one to a crystal that really has none."], "caution": "Some of these results are doubtful; see the notes after them.", "values": {"formation_energy_eV_per_atom": -2.741, "energy_above_hull_meV_per_atom": 6, "cohesive_energy_eV_per_atom": 6.37, "band_gap_eV": 3.58, "gap_is_direct": false, "least_direct_gap_eV": 3.62, "density_g_per_cm3": 7.14, "volume_Å3_per_atom": 13.42, "magnetic_order": "ferromagnetic", "kind_of_order_is_decided_in_this_method": false, "net_moment_μB_per_formula_unit": 7.0, "formation_energy_with_spin_orbit_eV_per_atom": -2.731, "band_gap_with_spin_orbit_eV": 3.54, "dimensions_of_bonding": 3, "is_polar": false, "nearest_neighbours_Å": {"W–O": 1.78, "Gd–O": 2.34, "K–O": 2.66}, "neighbours": {"K": "8 O at 2.66 to 2.94 Å", "Gd": "8 O at 2.34 to 2.45 Å", "W": "6 O at 1.78 to 2.15 Å [WO₆ octahedron, uneven bonds, angles 74 to 102°]", "O1": "2 W at 1.99 and 2.07 Å (106° apart), 1 Gd at 2.45 Å and 1 K at 2.66 Å", "O2 and O3": "1 W at 1.78 to 1.79 Å, 1 Gd at 2.34 to 2.35 Å and 1 K at 2.83 to 2.94 Å", "O4": "2 W at 1.87 and 2.15 Å (141° apart), 1 Gd at 2.44 Å and 1 K at 2.91 Å"}, "shortest_distances_of_other_pairs_Å": {"W–W": 3.24, "Gd–W": 3.49, "K–W": 3.65, "K–Gd": 3.85}, "lowest_mixture_of_other_formulas": [{"formula": "Gd2W2O9", "space_group": "P2_1/c", "share_of_atoms": 0.542, "formation_energy_eV_per_atom": -2.979, "structure_is_from": "the Materials Project"}, {"formula": "K2W2O7", "space_group": "P2_1/c", "share_of_atoms": 0.458, "formation_energy_eV_per_atom": -2.396, "structure_is_from": "the Materials Project"}], "energy_above_that_mixture_meV_per_atom": -30}, "measured": ["Measured: band gap 4.05 eV.", "Measured: band gap 4.3 eV (single crystal).", "Measured: density 7.27 g/cm³ (single crystal)."], "structure": {"cell": {"a": 8.372, "b": 10.141, "c": 7.587, "beta": 90.9}, "sites": [["K", "4e", 0, 0.1828, 0.25], ["Gd", "4e", 0, 0.7528, 0.25], ["W", "8f", 0.1929, 0.5004, 0.4828], ["O", "8f", -0.0043, 0.3801, 0.0195], ["O", "8f", 0.1764, 0.1238, 0.9266], ["O", "8f", 0.1728, 0.1299, 0.5662], ["O", "8f", 0.1825, 0.4351, 0.7522]], "relaxed_in": "r²SCAN", "before_relaxation": {"source": "a calculated one from the Materials Project", "space_group": "C2/c", "cell": {"a": 8.536, "b": 10.301, "c": 7.6, "beta": 90.2}, "sites": [["K", "4e", 0, 0.1817, 0.25], ["Gd", "4e", 0, 0.7541, 0.25], ["W", "8f", 0.1922, 0.4991, 0.4977], ["O", "8f", 0.0021, 0.3798, 0.0225], ["O", "8f", 0.1682, 0.1238, 0.9336], ["O", "8f", 0.1771, 0.1312, 0.5726], ["O", "8f", 0.18, 0.4355, 0.7487]]}}, "notes_on_the_results": {"notes": ["The lowest orders that were compared lie within 1 meV per magnetic atom of each other, so in this method the crystal would order only below about 10 K, if at all, unless other pairs of spins couple more strongly.", "Through its 8 O, Gd shares edges with 4 W, and corners with 4 W. Through its 6 O, W shares edges with 2 Gd and 1 W, and corners with 2 Gd and 2 W (W–O–W 141°). That count leaves out K.", "The crystal lies 6 meV per atom above another structure of this formula, one built by analogy with a form of KSmW₂O₈, in space group C2/m. That structure has a formation energy of −2.747 eV per atom and 13.5 Å³ per atom, and is listed with 24 atoms in its primitive cell. On its own mesh of k-points, that structure's gap is 4.0 eV in r²SCAN (a full calculation may find another magnetic order, and a gap that differs by about 1 eV).", "The relaxed crystal is itself among the listed phases, one from the Materials Project, and the Materials Project or the COD lists a sample in its space group.", "The magnetic order is undecided, since the lowest states are too close to rank with confidence.", "The band gap is indirect, from Γ to a point near k = (0.33, 0.42, −0.22). Both edges of the gap belong to the majority spin. The least direct gap within one spin lies at a point near k = (0.38, 0.29, −0.17). Here k is in the reciprocal axes of the conventional cell."]}, "run_times": {"relaxation_and_ground_state": ["The learned potential PET-OMat, first guess at the structure, which DFT may not use (24 atoms): 10 s on 4 vCPUs (AMD EPYC).", "r²SCAN single point, 5 runs (24 atoms, 32 k-points, spin-polarised): from 17 s (light settings) to 34 s on 4 vCPUs (AMD EPYC), summing to 1.8 min.", "r²SCAN single point, 8 runs (48 atoms, 16 k-points, spin-polarised, light settings): 12 to 22 s each on 16 vCPUs (AMD EPYC), summing to 2.4 min.", "r²SCAN relaxation, 3 runs (24 atoms, spin-polarised): from 22 s to 53 s (both of those: 128 k-points, 2 steps) on 16 vCPUs (AMD EPYC), summing to 1.8 min.", "r²SCAN single point with band energies, 3 runs (24 atoms, spin-polarised): from 15 s (3×3×3 k-mesh, bands at 15 k-points) to 36 s (128 k-points, bands at 77 k-points) on 16 vCPUs (AMD EPYC), summing to 81 s.", "r²SCAN+SOC single point with band energies (24 atoms, 3×3×3 k-mesh, bands at 15 k-points): 25 s on 16 vCPUs (AMD EPYC).", "Together these used 1.7 vCPU-hours."]}}